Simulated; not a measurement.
{"material": "Pt₃Sn(111) on Pt-ended PtCoO₂(0001) (delafossite structure)", "family": "metal films on metallic oxides", "design": {"metal": "Pt3Sn(111)", "substrate": "PtCoO2(0001):Pt"}, "interface": "Pt₃Sn(111) on Pt-ended PtCoO₂(0001) (delafossite structure)", "metal_structure": "L1₂", "model": "A clean film on a clean face, at 0 K. It is strained to a common cell with at least six of its atoms to a layer, and never to a smaller one or a multiple of that, even where the two lattices match, so it usually meets the face at many different sites. The work of adhesion is the work to part them, or twice the metal's surface energy if that is less. The contact angle follows from it by the Young–Dupré equation.", "method": "r²SCAN+rVV10 with PAW at 450 eV, in the DFT code. The learned potential PET-MAD searched for the face's reconstruction and the film's placing, and DFT relaxed the lowest that it found, with the ceramic's lower half held and the film's outer layers rigid. There is no dipole correction. Each material's crystal and surface energy, and an insulator's band edges, were calculated once beforehand, and aren't among this design's timed runs.", "check_against_measurements": {"summary": "No measurement of wetting was found for these crystals, so the values are unchecked. On insulating oxides and halides, the same method's changes were 0.73 J/m² off, against 0.84 for predicting none.", "properties": {}}, "warnings": ["This face's ending names its highest atoms, or an ionic crystal's highest cation, which needn't make up its whole outer plane.", "The film is perfectly ordered, and none of its elements is let gather at a face. Its contact angle is only formal."], "caution": "Some of these results are doubtful; see the notes after them.", "work_of_adhesion_J_per_m2": 3.42, "work_to_part_J_per_m2": 4.69, "work_to_part_before_sides_relax_J_per_m2": 4.81, "work_to_part_by_PET_MAD_J_per_m2": 3.82, "given_back_as_sides_relax_J_per_m2": {"film": 0.09, "ceramic": 0.03}, "contact_angle_degrees": 0, "metal_surface_energy_J_per_m2": 1.71, "ceramic_surface_energy_mean_of_both_faces_J_per_m2": 2.87, "first_layer_above_highest_ceramic_atom_angstrom": 2.32, "first_layer_to_nearest_ceramic_atom": {"Pt–Pt": {"least_angstrom": 2.54, "mean_angstrom": 2.63, "film_atoms": 9, "film_atoms_near_the_least": 9, "near_means_within_angstrom": 0.35}, "Pt–O": {"least_angstrom": 4.57, "mean_angstrom": 4.6, "film_atoms": 9, "film_atoms_near_the_least": 9, "near_means_within_angstrom": 0.35}, "Pt–Co": {"least_angstrom": 5.4, "mean_angstrom": 5.54, "film_atoms": 9, "film_atoms_near_the_least": 9, "near_means_within_angstrom": 0.35}, "Sn–Pt": {"least_angstrom": 2.59, "mean_angstrom": 2.59, "film_atoms": 3, "film_atoms_near_the_least": 3, "near_means_within_angstrom": 0.35}, "Sn–O": {"least_angstrom": 4.54, "mean_angstrom": 4.54, "film_atoms": 3, "film_atoms_near_the_least": 3, "near_means_within_angstrom": 0.35}, "Sn–Co": {"least_angstrom": 5.44, "mean_angstrom": 5.45, "film_atoms": 3, "film_atoms_near_the_least": 3, "near_means_within_angstrom": 0.35}}, "in_the_top_angstrom_of_a_cell_of_the_bare_face": "1 Pt", "area_angstrom2": 89.0, "film_principal_strains": [0.0321, 0.0321], "angle_as_laid_between_film_shortest_in_plane_bond_and_face_shortest_repeat_degrees": 16.1, "k_mesh": [3, 3, 1], "crystals": ["PtCoO₂ is indexed in R-3m, with a = 2.811 Å, c = 17.763 Å, as DFT relaxed it. It started from the Materials Project's entry mp-19210, which PET-MAD relaxed first.", "Pt₃Sn is indexed in Pm-3m, with a = 4.010 Å, as DFT relaxed it. It started from the Crystallography Open Database's entry 1523555, which PET-MAD relaxed first."], "structure_relaxed_by_PET_MAD": {"cell_angstrom": [[-9.84, 2.435, 0.0], [-7.028, -7.304, 0.0], [0.0, 0.0, 30.096]], "elements": ["Pt", "Pt", "Pt", "Pt", "Pt", "Pt", "Pt", "Pt", "Pt", "Pt", "Pt", "Pt", "Pt", "O", "O", "O", "O", "O", "O", "O", "O", "O", "O", "O", "O", "O", "Co", "Co", "Co", "Co", "Co", "Co", "Co", "Co", "Co", "Co", "Co", "Co", "Co", "O", "O", "O", "O", "O", "O", "O", "O", "O", "O", "O", "O", "O", "Pt", "Pt", "Pt", "Pt", "Pt", "Pt", "Pt", "Pt", "Pt", "Pt", "Pt", "Pt", "Pt", "O", "O", "O", "O", "O", "O", "O", "O", "O", "O", "O", "O", "O", "Co", "Co", "Co", "Co", "Co", "Co", "Co", "Co", "Co", "Co", "Co", "Co", "Co", "O", "O", "O", "O", "O", "O", "O", "O", "O", "O", "O", "O", "O", "Pt", "Pt", "Pt", "Pt", "Pt", "Pt", "Pt", "Pt", "Pt", "Sn", "Sn", "Sn", "Pt", "Pt", "Pt", "Pt", "Pt", "Pt", "Pt", "Pt", "Pt", "Sn", "Sn", "Sn", "Pt", "Pt", "Pt", "Pt", "Pt", "Pt", "Pt", "Pt", "Pt", "Sn", "Sn", "Sn", "Pt", "Pt", "Pt", "Pt", "Pt", "Pt", "Pt", "Pt", "Pt", "Sn", "Sn", "Sn"], "positions_angstrom": [[-12.645, -5.668, 15.368], [-11.244, -3.269, 15.366], [-9.891, -0.817, 15.403], [-9.869, -5.683, 15.368], [-8.401, -3.326, 15.472], [-7.074, -0.799, 15.416], [-7.033, -5.729, 15.419], [-5.631, -3.254, 15.427], [-4.312, -0.811, 15.471], [-14.018, -3.188, 15.475], [-12.636, -0.791, 15.417], [-1.402, -0.78, 15.399], [-8.414, 1.584, 15.397], [-12.653, -5.665, 13.285], [-11.234, -3.251, 13.286], [-9.828, -0.821, 13.307], [-9.853, -5.687, 13.285], [-8.442, -3.253, 13.317], [-7.038, -0.805, 13.319], [-7.03, -5.687, 13.32], [-5.625, -3.244, 13.334], [-4.224, -0.801, 13.315], [-14.047, -3.245, 13.316], [-12.648, -0.806, 13.32], [-1.425, -0.816, 13.305], [-8.434, 1.644, 13.305], [-14.06, -4.858, 12.346], [-12.651, -2.432, 12.352], [-11.246, -0.003, 12.353], [-11.247, -4.868, 12.331], [-9.834, -2.437, 12.347], [-8.435, 0.006, 12.353], [-8.436, -4.871, 12.352], [-7.032, -2.436, 12.368], [-5.628, 0.003, 12.351], [-5.622, -4.867, 12.368], [-4.222, -2.431, 12.367], [-2.822, -0.004, 12.345], [-9.847, 2.437, 12.353], [-7.032, 0.818, 11.383], [-12.654, -4.048, 11.377], [-11.242, -1.621, 11.383], [-4.224, 0.808, 11.377], [-9.832, -4.058, 11.378], [-8.426, -1.619, 11.387], [-8.438, -6.494, 11.383], [-7.027, -4.055, 11.393], [-5.626, -1.624, 11.392], [-15.471, -4.048, 11.387], [-4.22, -4.054, 11.392], [-2.816, -1.632, 11.386], [-9.842, 0.814, 11.385], [-7.028, 0.812, 9.377], [-12.651, -4.058, 9.377], [-11.245, -1.623, 9.377], [-4.217, 0.812, 9.377], [-9.84, -4.058, 9.377], [-8.434, -1.623, 9.377], [-8.434, -6.492, 9.377], [-7.028, -4.058, 9.377], [-5.623, -1.623, 9.377], [-15.462, -4.058, 9.377], [-4.217, -4.058, 9.377], [-2.811, -1.623, 9.377], [-9.84, 0.812, 9.377], [-7.025, 0.808, 7.394], [-12.648, -4.061, 7.394], [-11.242, -1.626, 7.394], [-4.214, 0.808, 7.394], [-9.836, -4.061, 7.394], [-8.431, -1.626, 7.394], [-8.431, -6.496, 7.394], [-7.025, -4.061, 7.394], [-5.619, -1.626, 7.394], [-15.459, -4.061, 7.394], [-4.214, -4.061, 7.394], [-2.808, -1.626, 7.394], [-9.836, 0.808, 7.394], [-12.647, -5.685, 6.388], [-11.241, -3.25, 6.388], [-9.836, -0.816, 6.388], [-9.836, -5.685, 6.388], [-8.43, -3.25, 6.388], [-7.024, -0.816, 6.388], [-7.024, -5.685, 6.388], [-5.619, -3.25, 6.388], [-4.213, -0.816, 6.388], [-14.053, -3.25, 6.388], [-12.647, -0.816, 6.388], [-1.402, -0.816, 6.388], [-8.43, 1.619, 6.388], [-14.053, -4.874, 5.5], [-12.647, -2.439, 5.5], [-11.241, -0.004, 5.5], [-11.241, -4.874, 5.5], [-9.836, -2.439, 5.5], [-8.43, -0.004, 5.5], [-8.43, -4.874, 5.5], [-7.024, -2.439, 5.5], [-5.619, -0.004, 5.5], [-5.619, -4.874, 5.5], [-4.213, -2.439, 5.5], [-2.807, -0.004, 5.5], [-9.836, 2.431, 5.5], [-17.292, -4.822, 17.742], [-21.505, -0.843, 17.894], [-22.806, -6.43, 17.727], [-18.14, -7.643, 17.734], [-22.316, -3.554, 17.902], [-16.805, -1.888, 17.722], [-25.109, -4.544, 17.737], [-19.558, -2.901, 17.902], [-13.89, -1.392, 17.729], [-20.068, -5.623, 17.795], [-14.582, -4.168, 17.796], [-18.887, 0.079, 17.783], [-20.699, -4.088, 20.105], [-15.1, -2.439, 19.992], [-26.292, -5.684, 20.028], [-21.314, -6.948, 19.995], [-15.721, -5.284, 20.03], [-19.903, -1.229, 20.098], [-18.542, -6.064, 20.03], [-22.777, -1.966, 20.1], [-17.115, -0.336, 19.988], [-23.483, -4.897, 19.982], [-17.806, -3.234, 19.98], [-12.231, -1.584, 19.978], [-19.72, -7.302, 22.281], [-23.937, -3.244, 22.281], [-18.314, -1.621, 22.281], [-19.017, -4.461, 22.281], [-13.394, -2.838, 22.281], [-24.64, -6.085, 22.281], [-21.828, -5.273, 22.281], [-16.206, -3.65, 22.281], [-20.423, 0.408, 22.281], [-16.908, -6.49, 22.281], [-21.125, -2.432, 22.281], [-15.503, -0.809, 22.281], [-17.377, -4.867, 24.596], [-21.594, -0.809, 24.596], [-23.0, -6.49, 24.596], [-18.08, -7.708, 24.596], [-22.297, -3.65, 24.596], [-16.674, -2.027, 24.596], [-25.108, -4.462, 24.596], [-19.485, -2.838, 24.596], [-13.863, -1.215, 24.596], [-20.188, -5.679, 24.596], [-14.566, -4.056, 24.596], [-18.782, 0.002, 24.596]]}, "structure_relaxed_by_DFT": {"cell_angstrom": [[-9.84, 2.435, 0.0], [-7.028, -7.304, 0.0], [0.0, 0.0, 30.096]], "elements": ["Pt", "Pt", "Pt", "Pt", "Pt", "Pt", "Pt", "Pt", "Pt", "Pt", "Pt", "Pt", "Pt", "O", "O", "O", "O", "O", "O", "O", "O", "O", "O", "O", "O", "O", "Co", "Co", "Co", "Co", "Co", "Co", "Co", "Co", "Co", "Co", "Co", "Co", "Co", "O", "O", "O", "O", "O", "O", "O", "O", "O", "O", "O", "O", "O", "Pt", "Pt", "Pt", "Pt", "Pt", "Pt", "Pt", "Pt", "Pt", "Pt", "Pt", "Pt", "Pt", "O", "O", "O", "O", "O", "O", "O", "O", "O", "O", "O", "O", "O", "Co", "Co", "Co", "Co", "Co", "Co", "Co", "Co", "Co", "Co", "Co", "Co", "Co", "O", "O", "O", "O", "O", "O", "O", "O", "O", "O", "O", "O", "O", "Pt", "Pt", "Pt", "Pt", "Pt", "Pt", "Pt", "Pt", "Pt", "Sn", "Sn", "Sn", "Pt", "Pt", "Pt", "Pt", "Pt", "Pt", "Pt", "Pt", "Pt", "Sn", "Sn", "Sn", "Pt", "Pt", "Pt", "Pt", "Pt", "Pt", "Pt", "Pt", "Pt", "Sn", "Sn", "Sn", "Pt", "Pt", "Pt", "Pt", "Pt", "Pt", "Pt", "Pt", "Pt", "Sn", "Sn", "Sn"], "positions_angstrom": [[-12.645, -5.666, 15.365], [-11.254, -3.266, 15.366], [-9.898, -0.826, 15.39], [-9.873, -5.669, 15.367], [-8.386, -3.331, 15.42], [-7.098, -0.784, 15.433], [-7.033, -5.746, 15.437], [-5.633, -3.242, 15.406], [-4.329, -0.816, 15.424], [-14.022, -3.148, 15.426], [-12.609, -0.77, 15.435], [-1.408, -0.759, 15.386], [-8.403, 1.591, 15.386], [-12.658, -5.664, 13.278], [-11.236, -3.249, 13.278], [-9.829, -0.82, 13.311], [-9.856, -5.688, 13.279], [-8.447, -3.25, 13.319], [-7.04, -0.81, 13.324], [-7.03, -5.683, 13.327], [-5.628, -3.244, 13.345], [-4.225, -0.8, 13.319], [-14.053, -3.247, 13.321], [-12.655, -0.804, 13.325], [-1.429, -0.818, 13.311], [-8.437, 1.646, 13.31], [-14.061, -4.858, 12.341], [-12.651, -2.43, 12.351], [-11.251, -0.0, 12.353], [-11.25, -4.867, 12.327], [-9.838, -2.437, 12.342], [-8.436, 0.003, 12.352], [-8.439, -4.873, 12.351], [-7.035, -2.431, 12.367], [-5.632, 0.005, 12.35], [-5.627, -4.869, 12.367], [-4.22, -2.431, 12.366], [-2.824, -0.002, 12.342], [-9.846, 2.439, 12.353], [-7.036, 0.818, 11.378], [-12.659, -4.046, 11.371], [-11.246, -1.62, 11.378], [-4.227, 0.806, 11.371], [-9.834, -4.057, 11.371], [-8.427, -1.619, 11.381], [-8.44, -6.494, 11.379], [-7.028, -4.055, 11.39], [-5.629, -1.626, 11.39], [-15.474, -4.046, 11.382], [-4.224, -4.052, 11.39], [-2.821, -1.632, 11.381], [-9.844, 0.814, 11.382], [-7.028, 0.812, 9.377], [-12.651, -4.058, 9.377], [-11.245, -1.623, 9.377], [-4.217, 0.812, 9.377], [-9.84, -4.058, 9.377], [-8.434, -1.623, 9.377], [-8.434, -6.492, 9.377], [-7.028, -4.058, 9.377], [-5.623, -1.623, 9.377], [-15.462, -4.058, 9.377], [-4.217, -4.058, 9.377], [-2.811, -1.623, 9.377], [-9.84, 0.812, 9.377], [-7.025, 0.808, 7.394], [-12.648, -4.061, 7.394], [-11.242, -1.626, 7.394], [-4.214, 0.808, 7.394], [-9.836, -4.061, 7.394], [-8.431, -1.626, 7.394], [-8.431, -6.496, 7.394], [-7.025, -4.061, 7.394], [-5.619, -1.626, 7.394], [-15.459, -4.061, 7.394], [-4.214, -4.061, 7.394], [-2.808, -1.626, 7.394], [-9.836, 0.808, 7.394], [-12.647, -5.685, 6.388], [-11.241, -3.25, 6.388], [-9.836, -0.816, 6.388], [-9.836, -5.685, 6.388], [-8.43, -3.25, 6.388], [-7.024, -0.816, 6.388], [-7.024, -5.685, 6.388], [-5.619, -3.25, 6.388], [-4.213, -0.816, 6.388], [-14.053, -3.25, 6.388], [-12.647, -0.816, 6.388], [-1.402, -0.816, 6.388], [-8.43, 1.619, 6.388], [-14.053, -4.874, 5.5], [-12.647, -2.439, 5.5], [-11.241, -0.004, 5.5], [-11.241, -4.874, 5.5], [-9.836, -2.439, 5.5], [-8.43, -0.004, 5.5], [-8.43, -4.874, 5.5], [-7.024, -2.439, 5.5], [-5.619, -0.004, 5.5], [-5.619, -4.874, 5.5], [-4.213, -2.439, 5.5], [-2.807, -0.004, 5.5], [-9.836, 2.431, 5.5], [-17.349, -4.835, 17.74], [-21.474, -0.869, 17.876], [-22.711, -6.398, 17.679], [-18.102, -7.701, 17.734], [-22.291, -3.529, 17.879], [-16.877, -1.834, 17.68], [-25.09, -4.49, 17.731], [-19.578, -2.906, 17.88], [-13.902, -1.5, 17.68], [-20.023, -5.638, 17.731], [-14.601, -4.214, 17.723], [-18.884, 0.109, 17.721], [-20.711, -4.124, 20.07], [-15.193, -2.459, 19.913], [-26.264, -5.67, 19.99], [-21.248, -7.03, 19.92], [-15.745, -5.275, 19.997], [-19.858, -1.233, 20.067], [-18.533, -6.097, 19.995], [-22.791, -1.938, 20.064], [-17.071, -0.247, 19.917], [-23.448, -4.868, 19.969], [-17.844, -3.227, 19.975], [-12.223, -1.633, 19.97], [-19.713, -7.301, 22.226], [-23.93, -3.243, 22.226], [-18.308, -1.62, 22.226], [-19.01, -4.46, 22.226], [-13.388, -2.837, 22.226], [-24.633, -6.083, 22.226], [-21.822, -5.272, 22.226], [-16.199, -3.649, 22.226], [-20.416, 0.409, 22.226], [-16.902, -6.489, 22.226], [-21.119, -2.431, 22.226], [-15.496, -0.808, 22.226], [-17.371, -4.866, 24.541], [-21.588, -0.808, 24.541], [-22.993, -6.489, 24.541], [-18.073, -7.706, 24.541], [-22.29, -3.649, 24.541], [-16.668, -2.026, 24.541], [-25.102, -4.46, 24.541], [-19.479, -2.837, 24.541], [-13.856, -1.214, 24.541], [-20.182, -5.678, 24.541], [-14.559, -4.054, 24.541], [-18.776, 0.004, 24.541]]}, "work_of_adhesion_is_capped": "The calculated work to part is larger than the metal's own work of cohesion, so the work of adhesion is the latter. The work to part is the interface's, and a margin of under about 0.1 J/m² doesn't settle which would break first.", "notes_on_the_results": {"known_limit": "The work to part is the strained film's, while the metal's surface energy is the unstrained one. The contact angle, the cap on the work of adhesion and any interface energy therefore mix the two, and may be biased where the strain changes the film's area by over 5%, as it does in this cell. The size of that bias wasn't calculated. There is no Hubbard U, and no spin unless the metal is a magnet, so the oxide's metal ions at the cut face may be poorly described. "}, "run_times": ["search of a film's placings with PET-MAD (152 atoms): 102 s on 16 vCPUs (AMD EPYC).", "r²SCAN+rVV10 relaxation of a slab, 5 runs (48 to 152 atoms): 59 to 1,023 s each on 16 vCPUs (AMD EPYC, Intel Xeon)."]}